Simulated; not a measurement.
{"formula": "Ca3Ni4P4", "space_group": "Immm", "property": "Bader charges", "method": {"name": "r²SCAN, with Bader's analysis of the density", "program": "our DFT code", "known_error": "In our tests on over 100 crystals, our DFT code's and VASP's mean charges of an element differed by 0.01 e in the median, and by about 0.3 e at most, in perchlorates, where our DFT code's match a calculation with all the electrons."}, "notes": ["Sites are numbered by element in the order of the structure's list, and are given only where an element's atoms differ by 0.05 e or more.", "A Bader charge is not an oxidation state: in a salt it's usually smaller, and in an alloy it also counts how the atoms share the space.", "Our own script averages the atoms' charges, and gives any maximum of the density on a bond between two like atoms of a non-metal or metalloid to those atoms.", "Electrons between the atoms, as in an electride, count as an atom's unless the density has a maximum there."], "structure": {"cell": {"a": 3.871, "b": 3.988, "c": 22.581}, "sites": [["Ca", "2a", 0, 0, 0], ["Ca", "4j", 0.5, 0, 0.1477], ["Ni", "4i", 0, 0, 0.2495], ["Ni", "4j", 0.5, 0, 0.4025], ["P", "4i", 0, 0, 0.4474], ["P", "4j", 0.5, 0, 0.3042]], "relaxed_in": "r²SCAN", "starting_structure": "a calculated one from the Alexandria database"}, "values": {"mean_charges_e": {"Ca": 1.39, "Ni": -0.14, "P": -0.91}, "charges_of_unlike_sites_e": {"Ni1": 0.04, "Ni2": -0.31, "P1": -0.96, "P2": -0.85}, "mean_basin_volumes_Å3": {"Ca": 12.4, "Ni": 14.2, "P": 20.0}}, "ground_state": {"method": "r²SCAN", "program": "our DFT code", "energy_above_hull_meV_per_atom": 10, "magnetic_order": "none"}, "run_times": {"this_property": ["Our DFT code, r²SCAN single point with Bader charges (11 atoms, 640 k-points): 16 s on 16 vCPUs (AMD EPYC)."]}}